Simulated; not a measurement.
{"formula": "RbKCoO3", "space_group": "P2_1/m", "property": "band gap", "method": {"name": "HSE06, without phonons or spin–orbit coupling", "program": "our DFT code", "known_error": "In our tests on 44 magnetic insulators of 3d metals, HSE06 missed the measured gap, mostly an edge of absorption, by 0.7 eV on average, and was usually too wide."}, "notes": ["HSE06's band edges were sought on its k-mesh, at points where the ground state's bands lie at or near their edges, and where its own levels pointed to a narrower gap. So a place that symmetry doesn't fix is usually taken from those bands, and is only rough.", "Coordinates of k are in the reciprocal axes of the conventional cell.", "The remaining notes are on the crystal's structure and ground state.", "r²SCAN+U can choose the wrong magnetic order, or give one to a crystal that really has none."], "structure": {"cell": {"a": 6.035, "b": 5.337, "c": 6.212, "beta": 109.13}, "sites": [["Rb", "2e", 0.1857, 0.25, 0.0046], ["K", "2e", 0.5123, 0.25, 0.6858], ["Co", "2e", 0.9295, 0.25, 0.4219], ["O", "2e", 0.6967, 0.25, 0.1562], ["O", "4f", 0.1393, 0.0004, 0.3978]], "relaxed_in": "r²SCAN+U (U = 2.3 eV on Co)", "starting_structure": "a calculated one from the Alexandria database"}, "values": {"band_gap_eV": 2.27, "gap_type": "indirect", "valence_top_at": "near k = (0.23, 0.5, 0.42)", "conduction_bottom_at": "zone-boundary point k = (0.5, 0.5, 0)", "least_direct_gap_eV": 2.3, "least_direct_gap_at": "zone-boundary point k = (0, 0.5, 0.5)", "sizes_of_the_largest_moments_within_atomic_spheres_μB": {"Co": 2.13, "O": 0.49}}, "ground_state": {"method": "r²SCAN+U", "program": "our DFT code", "energy_above_hull_meV_per_atom": 39, "band_gap_eV": 0.99, "magnetic_order": "antiferromagnetic"}, "repeats": [{"of": "a hybrid functional", "report": ["VASP repeated HSE06 on the ground state's structure, at the same band edges, and found a gap of 2.27 eV. It ran on a coarse k-mesh. Its gap is corrected by the change in our DFT code's from that mesh to a finer one, which is under 0.01 eV and is included in that figure.", "Moments in HSE06: Co 2.14 (2.12 before), O1 0.49 (0.48 before) μB, with a net moment of 0.00 μB per formula unit."], "run_times": {"this_calculation": ["Our DFT code, HSE06 single point with band energies (12 atoms, 18 k-points, bands at 3 k-points, spin-polarised): 18 s on 16 vCPUs (Intel Xeon)."]}}], "run_times": {"this_property": ["Our DFT code, HSE06 single point with band energies (12 atoms, 36 k-points, bands at 10 k-points, spin-polarised): 41 s on 16 vCPUs (Intel Xeon)."]}}